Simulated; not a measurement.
{"formula": "SrPdGe3", "space_group": "I4mm", "property": "surface energy and work function", "of": {"face": "(0 0 1)", "terminations": ["Sr, with Ge at 1.03 Å beneath it as cut", "Pd, with 2 Ge at 1.14 Å beneath it as cut"]}, "method": {"name": "r²SCAN on a slab", "program": "dft", "known_error": "In our r²SCAN tests, work functions were 0.2 eV too low on average and up to 0.7 (37 faces of 16 crystals), and five elements' mean surface energies within 21% of measurement; compounds' are untested."}, "notes": ["The surface stress is rough: in our test on one face of a metal, it went from 0.8 to 1.9 N/m with the mesh and the thickness.", "The cut breaks 19.9 Sr–Ge (3.45 Å), 19.9 Sr–Pd (3.50 Å) and 5.0 Pd–Ge (2.51 Å) bonds per nm², for the two new faces together.", "The slab's two sides differ, so its energy and stress are their means, and any pair of numbers is in the order of the terminations.", "The slab is bare and stoichiometric. A learned potential (PET-OMat) chose its cut and starting positions, from which r²SCAN relaxed it, with its middle held. A reconstruction may have been missed, and no other thickness was tried."], "values": {"mean_surface_energy_J_per_m2": 0.99, "work_function_eV": [2.3, 4.52], "mean_tensile_surface_stress_averaged_over_directions_N_per_m": 0.1, "outer_atoms_move_out_from_slab_middle_A": [{"Sr": -0.25}, {"Pd": -0.11}]}, "structure": {"cell": {"a": 4.484, "c": 10.277}, "sites": [["Sr", "2a", 0, 0, 0], ["Pd", "2a", 0, 0, 0.3561], ["Ge", "2a", 0, 0, 0.6], ["Ge", "4b", 0, 0.5, 0.2451]], "relaxed_in": "r²SCAN", "starting_structure": "a calculated one from the Materials Project", "slab": {"atoms": 15, "thickness_A": 15.4, "surface_cell": {"a": 4.48, "b": 4.48, "gamma": 90.0}}}, "ground_state": {"method": "r²SCAN", "program": "dft", "energy_above_hull_meV_per_atom": 0, "magnetic_order": "none"}, "notes_on_the_results": {"notes": ["Another cut of this face gives 1.01 J/m², as the mean of its two sides."]}, "run_times": {"this_property": ["The learned potential PET-OMat, first guess at the structure, which DFT may not use (5 atoms): 11 s on 4 vCPUs (AMD EPYC).", "The learned potential PET-OMat, screening and relaxations of candidate slabs, 3 runs (at most 112 atoms): from 23 s (1 face) to 3.9 min (12 faces) on 16 vCPUs, summing to 4.9 min.", "r²SCAN relaxation in a fixed cell, 5 runs (cell with vacuum, 4 steps): from 15 s (15 atoms, 81 k-points) to 1.8 min (40 atoms, 30 k-points) on 16 vCPUs (AMD EPYC), summing to 4.8 min.", "r²SCAN single point, 7 runs: from 31 s (10 atoms, 1,053 k-points) to 3.5 min (40 atoms, 63 k-points, cell with vacuum) on 16 vCPUs (AMD EPYC), summing to 9.2 min.", "r²SCAN single point, 3 runs: from 33 s (5 atoms, 13×13×13 k-mesh) to 90 s (5 atoms, 2,704 k-points) on 4 vCPUs (AMD EPYC), summing to 2.9 min.", "Together these used 5.2 vCPU-hours.", "These runs were for 5 cuts of its faces together."]}}